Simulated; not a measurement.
{"formula": "CuGaSe2", "space_group": "I-42d", "property": "point defect", "of": {"defect": "F on Se's site"}, "method": {"name": "HSE06 supercell at one k-point, with the atoms relaxed from where r²SCAN left them after a search in PBEsol, and corrected for its size, with r²SCAN's changes of energy in a larger supercell of 128 atoms", "program": "VASP 6.6.1, with our DFT code for the band gap and the permittivities, and pydefect 0.10.1 for the correction", "known_error": "Twenty donors' levels were 0.13 eV from measured ones on average, but the eight deeper than 0.1 eV were 0.3 off and the worst 1.2; those tests had no larger supercell and no relaxation in the hybrid."}, "notes": ["Charges from +1 to −3 were calculated, in a supercell of 48 atoms whose images lie 10.5 Å apart. There, at one mean-value k-point, away from Γ, VASP relaxed 18 defect structures with PBEsol, and then, with r²SCAN, the best at each charge that the defect held. A relaxation stops, often at its first step in the second functional, once it is predicted to gain under 4 meV more in the first or 8 meV in the second, and that gain is counted. One that runs out of steps may have up to 50 meV left. The size correction (after Kumagai and Oba) uses a static permittivity of 11.7 to 12.5 by axis.", "Only the nearest neighbours are listed, so longer bonds may be left out.", "The remaining notes are on the crystal's structure and ground state.", "r²SCAN puts Cu's and Ag's filled d levels too high, so such a compound's gap is typically 0.6 to 1.1 eV too narrow, and can close."], "structure": {"cell": {"a": 5.608, "c": 11.099}, "sites": [["Cu", "4a", 0, 0, 0], ["Ga", "4b", 0, 0, 0.5], ["Se", "8d", 0.2464, 0.25, 0.125]], "relaxed_in": "r²SCAN", "starting_structure": "a measured one from the Crystallography Open Database"}, "values": {"host_band_gap_eV": 1.42, "stable_charges": [1, -1], "further_charges_may_be_stable": true, "transition_levels": [{"charges": "+1/-1", "above_valence_band_eV": 1.2, "below_conduction_band_eV": 0.22}]}, "ground_state": {"method": "r²SCAN", "program": "our DFT code", "energy_above_hull_meV_per_atom": 0, "magnetic_order": "none"}, "notes_on_the_results": {"notes": ["VASP then relaxed the perfect cell and five of the defect's structures in HSE06, on the same lattice. The perfect cell's atoms moved by up to 0.03 Å, which gained 0.07 eV, and the defect's structures were given the same moves beforehand. The valence-band top is the perfect cell's highest level, moved by r²SCAN's step from its k-point to the true top. The gap of 1.42 eV is HSE06's by our DFT code on r²SCAN's structure, plus the 0.07 eV by which relaxing widened it at the cell's k-point.", "With r²SCAN, VASP also relaxed the states that are stable or nearly so in a larger supercell, of 128 atoms whose images lie 15.8 Å apart, and corrected them likewise. That changed their energies by −0.01 eV at +1, −0.02 eV at 0 and +0.09 eV at −1. HSE06 wasn't run in that cell, and its energies at those charges are given the same changes.", "As the Fermi level rises through the gap, the defect's charge goes from +1 to −1. (+1/−1) lies 1.20 eV above the valence-band top and 0.22 eV below the conduction-band bottom. It takes more than one electron at once, but there the charge 0 lies 0.09 eV higher, so near that a negative U isn't shown.", "Counting from the valence-band top, the study from r²SCAN's energies, in HSE06's gap of 1.35 eV on r²SCAN's structure, has (+1/−1) at 1.06 eV.", "At a charge of +1, it has 2 Ga at 2.00 Å, where Se had 2 Cu at 2.42 Å and 2 Ga at 2.42 Å, and lies 0.9 Å off the site. At a charge of −1, it has 1 Ga at 1.97 Å and 2 Cu at 2.27 to 2.30 Å, where Se had 2 Cu at 2.42 Å and 2 Ga at 2.42 Å, and lies 0.9 Å off the site, and one Ga atom has moved 0.8 Å towards the defect's site.", "The defect's own relaxation in HSE06 gained 0.01 eV at +1, 0.07 eV at 0, 0.01 eV at −1, 0.01 eV at −2 and 0.03 eV at −3.", "The following capture's numbers are only for information, and aren't settled, since one of its two states isn't counted as stable. At a charge of −1 the defect can capture a hole from the valence-band top, which frees 1.10 eV. Its luminescence isn't settled, since with the atoms held the charge of 0 didn't stay on the defect, so these numbers are only for information. The atoms then rearrange, by 13.4 amu^½ Å in mass-weighted distance, and give 0.94 eV to phonons, so the emission peaks at 0.16 eV. An atom moves by 1.5 Å or more, so that distance is too long if a like site lies nearer. By the forces that set off that motion, the phonons' mean energy is 4 meV, and so the Huang–Rhys factor is 241. That makes the band 0.14 eV wide at half its height in the cold, and 0.52 eV at 300 K. The two states' parabolas cross 0.01 eV up, which is the classical barrier to capture without light. Any error in HSE06's gap passes into these energies. This capture is at the level (0/−1), 1.10 eV above the valence-band top and 0.32 eV below the conduction-band bottom. That isn't among the levels above, since the state at a charge of 0 misses being stable by 0.09 eV where it comes nearest. In that state, with one unpaired electron and 44% of the atoms' spin on one Ga, it has 1 Ga at 1.82 Å, where Se had 2 Cu at 2.42 Å and 2 Ga at 2.42 Å, and lies 0.7 Å off the site."]}, "run_times": {"this_property": ["Our DFT code, r²SCAN single point (8 atoms, 75 k-points): 12 s on 4 vCPUs (Intel Xeon).", "Our DFT code, HSE06 single point with band energies (8 atoms, 5×5×5 k-mesh, bands at 1 k-point): 2.5 min on 16 vCPUs (Intel Xeon).", "Our DFT code, r²SCAN single point with band energies (8 atoms, 5×5×5 k-mesh, bands at 4 k-points): 17 s on 4 vCPUs (Intel Xeon).", "Our DFT code, r²SCAN DFPT Γ-point phonons, permittivity and Born charges with their ground state (8 atoms, 245 k-points, 245-point k-mesh for the density and further k-points of its own for the field's response): 2.4 min on 16 vCPUs (Intel Xeon).", "pydefect, finite-size charge corrections, 28 runs: 1 to 3 s each on 4 vCPUs, summing to 50 s.", "Its runs, timed or not, include those on the perfect crystal, and the semilocal search for the defect's structures."]}}